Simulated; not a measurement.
{"material": "amorphous C₇₆Si₁₃H₁₁ at 2.265 g/cm³", "family": "covalent amorphous films", "design": {"base": "C", "second": "H", "second_percent": 11, "third": "Si", "third_percent": 13, "fourth": null, "fourth_percent": 0, "packing": 78}, "nominal_atomic_percent": {"C": 76.0, "H": 11.0, "Si": 13.0}, "method": "One cell of this glass, which learned potentials quenched from the melt and DFT then relaxed. One cell's values scatter about the glass's. Springs hindered gas molecules from forming while it was hot, and where there is Si they also hinder any O from bonding to C or H. The density is an input. So fast a quench leaves far more dangling bonds than a real film has, and the composition may really crystallise or unmix. VASP then calculated the cells in r²SCAN+rVV10 at one k-point, without spin. A cell counts as relaxed if no force is over 0.15 eV/Å. A learned potential proposes how the ions follow a strain or a field, and directions in which it slides are pinned. That can leave one cell's modulus a fifth too high. The moduli are Voigt's averages, an upper bound. Neighbours are counted within 0.4 Å of the sum of their covalent radii but not across four-membered rings, and their means are over the atoms other than hydrogen. The mean bond length averages each kind of bond's median, and leaves out bonds to hydrogen. The formation energy is from the elements' crystals and molecules, whose runs had their own cutoff and k-meshes, with no correction. The electrons' responses are plain r²SCAN's. The spectrum is of independent electrons on a finer mesh, with the empty bands raised by HSE06's shift. The index is at 633 nm, from ε∞ in a finite field, with that spectrum's dispersion. A defect's absorption can pull a cell's index below √ε∞.", "check_against_measurements": {"summary": "Against measurements on deposited films, at their measured densities, this method's mean error, and its root-mean-square error in a change, were: Young's modulus 15% high and 31% (9 cases, and 4 with no value); index 31% high and 76% (10 cases, and 7 with no value); dielectric constant κ 4% low and 23% (13 cases, and 1 with no value). Over amorphous materials of all sorts, they were 1% high and 2% for 50 bond lengths, and 1% high and 13% for 53 coordination numbers. The index did no better than predicting no change. No formation energy or thermal conductivity was compared.", "properties": {"Young's modulus": {"bar": "missed, with an error in a change of 31%, against a bar of 22% and 143% for predicting no change", "least_change_taken_as_resolved": "37%"}, "dielectric constant κ": {"bar": "missed, with an error in a change of 23%, against a bar of 15% and 40% for predicting no change", "least_change_taken_as_resolved": "27%"}, "mean bond length": {"bar": "missed, with an error in a change of 2.7% among films, against a bar of 2% and 22% for predicting no change", "least_change_taken_as_resolved": "4%"}, "mean coordination number": {"bar": "missed, with an error in a change of 13% (15% among films), against a bar of 10% and 69% for predicting no change", "least_change_taken_as_resolved": "17%"}}, "failed": {"refractive index": "an error in a change of 76%, against a bar of 3.5% and 18% for predicting no change"}}, "atoms_in_the_cell": {"C": 82, "H": 12, "Si": 14}, "density_g_per_cm3": 2.265, "youngs_modulus_gpa": 195.509, "mean_coordination": 3.312, "mean_bond_length_angstrom": 1.608, "formation_energy_ev_per_atom": 0.459, "pressure_gpa": 1.471, "bulk_modulus_gpa": 126.28, "shear_modulus_gpa": 78.71, "failures": [], "structure_from_the_learned_potential": {"cubic_cell_side_angstrom": 10.064, "positions_angstrom": {"C": [[1.468, 5.252, 8.666], [0.046, 9.576, 1.392], [8.669, 1.47, 4.522], [2.572, 4.791, 6.533], [10.059, 6.634, 4.13], [0.266, 5.651, 3.164], [1.852, 4.41, 9.866], [3.244, 3.835, 5.718], [5.577, 9.697, 5.876], [4.368, 9.71, 9.747], [7.959, 3.235, 6.531], [7.363, 9.45, 8.216], [7.609, 2.024, 10.045], [7.33, 7.168, 6.732], [2.82, 5.104, 0.571], [3.207, 6.082, 6.607], [5.58, 8.973, 4.694], [5.303, 6.238, 0.288], [0.986, 1.509, 3.805], [0.655, 3.254, 7.253], [0.406, 8.748, 5.29], [8.754, 4.766, 9.309], [1.769, 3.073, 9.953], [8.955, 4.276, 1.799], [8.98, 2.819, 5.296], [2.411, 6.386, 8.814], [1.548, 4.452, 7.405], [4.739, 7.71, 2.759], [2.731, 2.559, 5.295], [4.175, 8.361, 9.216], [8.186, 5.914, 8.648], [6.267, 4.018, 0.732], [9.58, 4.497, 3.114], [9.082, 8.918, 5.555], [8.912, 4.105, 4.363], [5.136, 4.934, 0.656], [8.931, 6.503, 4.953], [9.757, 1.063, 3.569], [8.626, 1.878, 9.132], [9.634, 8.399, 0.78], [9.329, 0.616, 9.109], [7.196, 7.948, 8.042], [0.908, 0.48, 0.746], [0.845, 7.76, 4.365], [3.741, 1.807, 4.669], [3.032, 6.958, 7.706], [9.033, 8.274, 9.549], [3.903, 4.279, 1.012], [6.594, 3.124, 9.865], [8.591, 0.28, 5.728], [7.879, 4.75, 6.391], [1.413, 9.498, 5.906], [7.696, 5.796, 7.3], [0.349, 2.786, 5.845], [2.095, 1.173, 2.951], [2.11, 7.822, 3.821], [8.215, 7.289, 8.958], [2.727, 9.371, 5.538], [4.871, 5.479, 4.889], [2.467, 2.373, 0.929], [7.112, 0.926, 0.83], [6.426, 1.06, 2.177], [2.993, 6.419, 0.019], [4.243, 9.609, 1.124], [8.302, 7.656, 5.593], [3.094, 8.65, 4.369], [4.519, 4.144, 5.135], [1.33, 2.313, 5.015], [6.631, 2.337, 6.687], [1.888, 1.184, 1.495], [8.668, 9.524, 8.918], [4.464, 8.53, 3.936], [4.197, 7.293, 0.263], [8.478, 5.163, 5.164], [4.316, 8.208, 1.519], [3.412, 1.259, 3.424], [3.789, 8.154, 7.934], [3.748, 2.86, 1.266], [0.646, 0.75, 9.471], [4.213, 6.394, 5.711], [9.442, 9.936, 2.676], [9.059, 4.628, 0.544]], "H": [[0.847, 5.929, 2.293], [9.344, 7.604, 1.466], [6.309, 6.566, 0.067], [4.598, 7.388, 5.798], [7.148, 8.521, 1.239], [1.159, 0.008, 6.791], [0.46, 5.646, 8.802], [9.332, 0.72, 6.407], [2.399, 7.106, 3.064], [6.206, 7.631, 8.382], [6.342, 7.057, 6.296], [9.524, 9.059, 3.326]], "Si": [[7.11, 4.231, 2.359], [5.709, 2.392, 8.354], [7.016, 0.436, 6.657], [4.002, 9.675, 6.788], [7.585, 9.611, 2.141], [9.032, 3.316, 8.118], [4.579, 1.166, 2.028], [5.444, 2.526, 5.096], [3.767, 1.135, 8.48], [5.855, 6.176, 3.389], [1.565, 2.02, 8.518], [7.068, 2.152, 3.529], [6.183, 0.264, 9.421], [7.076, 8.101, 3.985]]}}, "structure_relaxed_by_dft": {"cubic_cell_side_angstrom": 10.064, "positions_angstrom": {"C": [[1.464, 5.249, 8.682], [0.045, 9.518, 1.439], [8.681, 1.514, 4.489], [2.543, 4.807, 6.514], [0.002, 6.647, 4.116], [0.248, 5.681, 3.123], [1.84, 4.422, 9.883], [3.243, 3.853, 5.707], [5.594, 9.673, 5.903], [4.372, 9.719, 9.767], [7.982, 3.25, 6.504], [7.372, 9.439, 8.232], [7.604, 2.039, 10.008], [7.348, 7.17, 6.719], [2.789, 5.124, 0.608], [3.2, 6.093, 6.626], [5.589, 8.934, 4.724], [5.295, 6.236, 0.284], [1.011, 1.481, 3.807], [0.687, 3.235, 7.246], [0.422, 8.755, 5.285], [8.776, 4.739, 9.285], [1.731, 3.086, 9.983], [8.936, 4.267, 1.782], [8.994, 2.832, 5.279], [2.402, 6.392, 8.836], [1.527, 4.463, 7.39], [4.719, 7.713, 2.763], [2.752, 2.536, 5.315], [4.177, 8.368, 9.228], [8.237, 5.907, 8.624], [6.243, 4.008, 0.744], [9.596, 4.502, 3.082], [9.11, 8.923, 5.561], [8.944, 4.109, 4.346], [5.121, 4.93, 0.669], [8.935, 6.513, 4.919], [9.759, 1.077, 3.56], [8.624, 1.852, 9.086], [9.651, 8.324, 0.824], [9.33, 0.597, 9.11], [7.202, 7.932, 8.056], [0.928, 0.39, 0.769], [0.861, 7.755, 4.362], [3.755, 1.771, 4.705], [3.035, 6.955, 7.729], [9.029, 8.252, 9.597], [3.875, 4.295, 1.058], [6.588, 3.13, 9.845], [8.629, 0.26, 5.733], [7.891, 4.762, 6.356], [1.423, 9.524, 5.89], [7.756, 5.804, 7.274], [0.37, 2.8, 5.821], [2.111, 1.117, 2.97], [2.114, 7.823, 3.805], [8.223, 7.27, 8.959], [2.736, 9.367, 5.549], [4.87, 5.521, 4.905], [2.42, 2.367, 0.967], [7.111, 0.946, 0.804], [6.413, 1.092, 2.155], [2.971, 6.436, 0.048], [4.241, 9.624, 1.132], [8.273, 7.681, 5.524], [3.096, 8.656, 4.359], [4.504, 4.174, 5.118], [1.354, 2.296, 5.007], [6.642, 2.351, 6.657], [1.907, 1.138, 1.497], [8.655, 9.495, 8.968], [4.457, 8.521, 3.944], [4.191, 7.299, 0.274], [8.484, 5.182, 5.123], [4.307, 8.215, 1.528], [3.423, 1.204, 3.464], [3.769, 8.17, 7.956], [3.705, 2.885, 1.319], [0.612, 0.737, 9.519], [4.229, 6.415, 5.755], [9.412, 9.948, 2.688], [9.059, 4.595, 0.521]], "H": [[0.797, 5.976, 2.232], [9.352, 7.522, 1.502], [6.306, 6.554, 0.053], [4.611, 7.41, 5.862], [7.129, 8.52, 1.193], [1.158, 0.052, 6.764], [0.457, 5.669, 8.797], [9.402, 0.738, 6.357], [2.398, 7.101, 3.048], [6.21, 7.612, 8.39], [6.362, 7.036, 6.289], [9.396, 9.088, 3.373]], "Si": [[7.102, 4.21, 2.368], [5.676, 2.443, 8.324], [7.045, 0.43, 6.656], [4.01, 9.663, 6.802], [7.551, 9.627, 2.106], [9.047, 3.296, 8.1], [4.568, 1.205, 2.043], [5.448, 2.545, 5.079], [3.766, 1.145, 8.494], [5.856, 6.195, 3.395], [1.562, 2.007, 8.551], [7.076, 2.146, 3.517], [6.186, 0.317, 9.392], [7.079, 8.13, 3.979]]}}, "run_times": ["melt and quenches on learned NEPs in LAMMPS, and an anneal on PET-MAD-S 1.6, 6 runs (108 to 109 atoms): 3,217 to 7,273 s each on 4 vCPUs (AMD EPYC, Intel Xeon).", "r²SCAN+rVV10 relaxation in VASP, 5 runs (108 to 109 atoms): 199 to 501 s each on 16 vCPUs (AMD EPYC, Intel Xeon).", "a step, with no result, 3 runs: 48 to 2,182 s each on 16 vCPUs (AMD EPYC, Intel Xeon).", "r²SCAN+rVV10 elastic constants in VASP, 5 runs (108 to 109 atoms): 444 to 1,117 s each on 16 vCPUs (AMD EPYC, Intel Xeon).", "HSE06 levels in VASP, 3 runs (108 atoms): 72 to 150 s each on 16 vCPUs (AMD EPYC, Intel Xeon).", "r²SCAN optical spectrum in VASP, 3 runs (108 atoms): 247 to 473 s each on 16 vCPUs (AMD EPYC, Intel Xeon)."]}